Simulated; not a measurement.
{"material": "amorphous SiO₂/largely crystalline HfO₂ with an oxide layer of 50% Pr and 50% Zr", "family": "dipole layers between amorphous silica and largely crystalline hafnia", "design": {"dopant": "Zr", "codopant": "Pr", "share": 50}, "added_cations_1e14_per_cm2": {"Pr": 3.63, "Zr": 3.63}, "method": "Learned potentials made this structure. NEP89 quenched the two films, and PET-MAD relaxed them, and then, with every mass set to 25 u, melted the middle of the stack at 5000 K, held it at 3200 K for 4.5 ps, cooled it to 1400 K in 9 ps and then to 100 K, and relaxed it. r²SCAN in our DFT code at 500 eV (PAW, Γ point, dipole correction) then relaxed it for up to 12 steps, towards 0.12 eV/Å. Atoms tagged 0 stayed where the potentials put them, and those tagged 2 moved as one body. The undoped stacks' and crystalline oxides' values were calculated beforehand in our DFT code, with the same PAW files. A threshold shift is the vacuum step of a blank, which is the same stack with a layer of HfO₂, less this stack's. The learned potential is poor for open 4f shells, so it melted La in place of Pr, and only the DFT relaxation tells the two apart. There Pr is trivalent, with its 4f electrons held in the core, so their levels are left out of the gap.", "check_against_measurements": "This method missed its check: for six elements, differences between mean shifts were 0.32 V off, where 0.25 was allowed and predicting no change gives 0.44. That supports a large change's direction, and not its size. The other quantities are unchecked. No measured shift was compared for Pr. No measured shift was compared for Zr.", "limits": "There is no silicon channel, gate metal or fixed charge, and the layer was put at the interface by hand. The potentials have no explicit long-range electrostatics. PET-MAD's energies favour large dipoles more than r²SCAN's do, so it probably exaggerates differences between layers. The slab's free faces can set its gap. The melt's height is fixed by an assumed volume for each oxide, which the added thickness mostly repeats.", "note": "This is one small glass. Its step scatters from glass to glass by 0.6 to 1.2 V, depending on the layer, so only the mean of many is a prediction. A state's shares are as our DFT code divides it among the atoms, and another division would give other shares.", "caution": "Some of these results are doubtful; see the notes after them.", "zero_of_the_shifts": "The blank only adds HfO₂ to HfO₂, which should shift nothing, yet its vacuum step lies 0.26 ± 0.05 V from that of the stack with no layer, for an unknown cause. So the zero of these shifts is unsure by about that much, and those from the blank were mostly more negative than the measured ones.", "threshold_shift_of_all_cells_V": {"mean": -0.477, "standard_error": 0.066, "cells": 127, "mean_from_the_stack_with_no_layer": -0.214}, "r2SCAN": {"vacuum_step_hafnia_less_silica_eV": -0.983, "slab_gap_eV": 4.364, "highest_filled_state_shares": {"O": 0.94, "Si": 0.02, "Hf": 0.0, "Zr": 0.0, "Pr": 0.03}, "lowest_empty_state_shares": {"O": 0.38, "Si": 0.0, "Hf": 0.26, "Zr": 0.24, "Pr": 0.12}, "threshold_shift_V": -0.576, "largest_force_left_eV_per_angstrom": 0.062, "dopants": {"Pr": {"effective_coordination_number": 4.72, "oxygen_bond_angstrom": 2.369, "share_of_its_oxygens_on_Si": 0.29, "share_of_its_oxygens_on_Hf": 0.47}, "Zr": {"effective_coordination_number": 5.33, "oxygen_bond_angstrom": 2.088, "share_of_its_oxygens_on_Si": 0.11, "share_of_its_oxygens_on_Hf": 0.68}}, "Si_O_Si_bridges": 45, "oxygens_on_one_Si": 6, "O_O_bonds": 0}, "structure_from_the_learned_potentials": {"cell_angstrom": [10.5, 10.5, 29.0], "elements": "O O Si O O O O Si Si O O Si O O O Si O O Si Si Si O O Si O O O Si O O Si Si O O O O O Si Si O O O Si Si O O Si O O Si O O O O O O O O O Si O Si Si O O O O Si Si O O Si O Hf O Hf O Hf Hf O O Hf Hf O O O O Hf O O O O O O O Hf O Hf O Hf O Hf O O Hf O O Hf O O O Hf O Hf O O O O O Hf O O O Hf O O O O Hf Hf O Hf Hf Hf O O O Hf O O O O O Hf Zr O O O Pr Zr Pr O Zr Pr O O O O O Pr O O O Zr O O", "tags": "0111010001010011100100100000110011000100101011101110101000011010111101111122111211212222112221121111121221112222222211111211121212211212222112221111111111111111111111", "positions_angstrom": [[2.293, 9.936, 7.034], [8.011, 0.665, 9.534], [7.814, 8.044, 11.624], [2.734, 5.242, 10.577], [10.026, 10.475, 7.239], [0.696, 6.276, 12.422], [7.614, 9.796, 5.93], [3.198, 8.731, 6.439], [0.568, 2.601, 8.507], [4.636, 2.682, 12.551], [9.346, 1.275, 5.142], [3.115, 2.405, 11.929], [1.461, 1.271, 8.515], [9.196, 4.045, 5.273], [6.719, 4.225, 12.896], [6.488, 6.13, 9.647], [8.459, 7.099, 17.75], [6.15, 9.936, 8.086], [1.002, 10.329, 7.933], [7.751, 4.07, 11.662], [3.392, 6.002, 7.316], [3.493, 7.612, 7.592], [9.149, 4.69, 12.217], [0.441, 7.893, 5.639], [5.853, 1.203, 6.124], [0.282, 7.858, 7.281], [1.754, 5.787, 7.382], [6.083, 5.442, 6.581], [7.09, 4.757, 10.316], [5.593, 0.186, 10.536], [0.398, 6.431, 8.091], [9.341, 2.633, 6.063], [5.037, 6.528, 10.286], [3.416, 2.816, 10.327], [2.081, 8.043, 5.367], [0.166, 2.857, 6.965], [4.703, 9.292, 5.958], [2.928, 4.077, 9.478], [6.062, 10.117, 6.469], [10.09, 9.16, 5.058], [4.807, 4.03, 14.761], [6.029, 2.026, 8.585], [3.857, 6.121, 11.283], [9.2, 10.286, 5.834], [0.6, 9.536, 9.313], [1.436, 3.843, 8.974], [10.327, 9.691, 10.742], [9.614, 5.577, 7.495], [10.137, 0.757, 11.111], [5.136, 4.062, 13.2], [9.748, 2.649, 9.418], [6.267, 6.156, 8.024], [4.444, 5.439, 12.599], [4.55, 5.86, 6.114], [2.818, 0.843, 11.984], [10.116, 6.56, 5.127], [7.469, 5.895, 5.808], [5.995, 3.833, 6.585], [8.076, 2.392, 7.042], [6.41, 0.569, 9.247], [8.688, 7.176, 12.679], [9.087, 5.544, 5.919], [8.965, 1.636, 10.389], [3.85, 4.76, 8.285], [0.78, 8.722, 11.642], [8.832, 9.138, 11.026], [7.443, 7.287, 10.223], [1.225, 7.214, 11.201], [6.465, 2.39, 7.067], [8.05, 2.514, 11.383], [0.629, 6.741, 9.71], [9.692, 5.982, 13.048], [6.329, 4.664, 20.231], [6.476, 3.385, 18.602], [4.678, 0.556, 21.933], [8.17, 1.818, 23.512], [0.503, 1.65, 17.958], [1.27, 5.895, 19.76], [2.983, 3.293, 18.15], [6.416, 2.969, 23.94], [6.608, 4.325, 16.7], [9.924, 8.6, 18.37], [9.916, 4.404, 22.409], [8.08, 2.14, 18.261], [4.677, 5.806, 21.927], [9.923, 0.527, 23.886], [1.166, 0.561, 21.928], [4.672, 7.065, 23.509], [1.19, 9.769, 18.553], [0.53, 1.283, 14.96], [9.925, 8.219, 23.939], [8.173, 8.534, 22.125], [4.675, 8.533, 22.12], [6.373, 9.9, 20.184], [9.711, 4.007, 16.531], [4.671, 1.818, 23.512], [2.804, 1.909, 19.627], [4.65, 6.025, 19.784], [9.873, 9.903, 20.246], [8.282, 5.448, 16.434], [6.752, 6.47, 15.386], [1.167, 1.818, 23.51], [1.225, 4.306, 18.421], [1.167, 3.285, 22.119], [1.169, 7.069, 23.505], [4.612, 7.353, 18.071], [6.406, 1.928, 20.144], [9.856, 3.321, 18.5], [6.426, 0.528, 23.883], [4.67, 3.28, 22.117], [2.919, 5.776, 23.871], [9.923, 9.656, 22.412], [8.166, 5.811, 21.928], [2.918, 4.399, 22.406], [8.167, 3.284, 22.121], [1.161, 5.809, 21.925], [2.944, 7.203, 20.056], [2.998, 4.684, 20.243], [6.535, 7.175, 19.759], [8.154, 0.76, 19.814], [6.26, 9.191, 16.315], [2.92, 8.216, 23.937], [3.015, 9.93, 20.293], [4.688, 0.849, 19.835], [9.968, 4.68, 20.256], [6.42, 5.776, 23.885], [10.021, 7.187, 19.872], [6.42, 8.218, 23.942], [2.975, 8.67, 18.637], [6.426, 9.651, 22.414], [8.178, 0.56, 21.93], [1.015, 0.8, 19.865], [8.296, 6.116, 19.849], [6.418, 4.403, 22.411], [4.564, 4.679, 18.175], [9.918, 2.97, 23.939], [2.92, 0.527, 23.879], [8.172, 7.066, 23.513], [2.919, 2.968, 23.937], [2.74, 5.173, 16.178], [9.86, 1.967, 20.155], [1.172, 8.536, 22.115], [9.916, 5.777, 23.881], [2.923, 9.652, 22.412], [5.884, 8.188, 14.631], [2.882, 7.439, 11.487], [8.202, 9.741, 18.352], [8.228, 4.692, 18.472], [1.189, 3.401, 14.897], [1.039, 0.28, 16.491], [1.76, 7.26, 15.715], [10.48, 9.004, 16.415], [4.828, 5.474, 16.132], [4.217, 9.687, 11.884], [9.851, 5.834, 14.654], [2.094, 3.284, 12.809], [1.4, 7.231, 18.02], [4.196, 7.189, 15.087], [4.663, 9.972, 18.301], [4.585, 0.559, 16.079], [6.521, 8.437, 12.537], [2.693, 2.118, 16.519], [4.898, 2.126, 18.102], [6.386, 8.707, 18.366], [4.764, 9.852, 14.142], [2.737, 9.516, 16.453]]}, "structure_after_r2SCAN": {"cell_angstrom": [10.5, 10.5, 29.0], "elements": "O O Si O O O O Si Si O O Si O O O Si O O Si Si Si O O Si O O O Si O O Si Si O O O O O Si Si O O O Si Si O O Si O O Si O O O O O O O O O Si O Si Si O O O O Si Si O O Si O Hf O Hf O Hf Hf O O Hf Hf O O O O Hf O O O O O O O Hf O Hf O Hf O Hf O O Hf O O Hf O O O Hf O Hf O O O O O Hf O O O Hf O O O O Hf Hf O Hf Hf Hf O O O Hf O O O O O Hf Zr O O O Pr Zr Pr O Zr Pr O O O O O Pr O O O Zr O O", "tags": "0111010001010011100100100000110011000100101011101110101000011010111101111122111211212222112221121111121221112222222211111211121212211212222112221111111111111111111111", "positions_angstrom": [[2.293, 9.936, 7.034], [8.077, 0.64, 9.43], [7.895, 7.951, 11.507], [2.752, 5.187, 10.549], [10.026, 10.475, 7.239], [0.755, 6.196, 12.371], [7.614, 9.796, 5.93], [3.198, 8.731, 6.439], [0.568, 2.601, 8.507], [4.699, 2.533, 12.315], [9.346, 1.275, 5.142], [3.166, 2.251, 11.729], [1.461, 1.271, 8.515], [9.196, 4.045, 5.273], [6.756, 4.115, 12.822], [6.507, 6.052, 9.626], [8.618, 6.838, 17.452], [6.15, 9.936, 8.086], [1.002, 10.329, 7.933], [7.749, 3.976, 11.564], [3.392, 6.002, 7.316], [3.493, 7.612, 7.592], [9.146, 4.671, 12.019], [0.441, 7.893, 5.639], [5.853, 1.203, 6.124], [0.282, 7.858, 7.281], [1.754, 5.787, 7.382], [6.083, 5.442, 6.581], [7.026, 4.627, 10.234], [5.728, 0.199, 10.556], [0.398, 6.431, 8.091], [9.341, 2.633, 6.063], [5.078, 6.515, 10.288], [3.44, 2.73, 10.149], [2.081, 8.043, 5.367], [0.166, 2.857, 6.965], [4.703, 9.292, 5.958], [2.919, 4.041, 9.43], [6.062, 10.117, 6.469], [10.09, 9.16, 5.058], [4.837, 3.742, 14.604], [6.029, 2.026, 8.585], [3.895, 6.031, 11.255], [9.2, 10.286, 5.834], [0.658, 9.502, 9.294], [1.416, 3.86, 8.953], [10.373, 9.645, 10.714], [9.614, 5.577, 7.495], [10.16, 0.702, 11.091], [5.17, 3.867, 13.06], [9.764, 2.642, 9.431], [6.267, 6.156, 8.024], [4.481, 5.277, 12.522], [4.55, 5.86, 6.114], [2.851, 0.694, 11.73], [10.116, 6.56, 5.127], [7.469, 5.895, 5.808], [5.995, 3.833, 6.585], [8.076, 2.392, 7.042], [6.462, 0.575, 9.23], [8.783, 7.154, 12.606], [9.087, 5.544, 5.919], [8.997, 1.576, 10.354], [3.85, 4.76, 8.285], [0.82, 8.665, 11.608], [8.873, 9.077, 10.916], [7.575, 7.128, 10.142], [1.269, 7.163, 11.172], [6.465, 2.39, 7.067], [8.064, 2.415, 11.36], [0.643, 6.719, 9.698], [9.726, 5.896, 12.911], [6.541, 4.43, 19.9], [6.648, 3.13, 18.27], [4.852, 0.317, 21.579], [8.344, 1.579, 23.158], [0.55, 1.306, 17.582], [1.421, 5.625, 19.424], [3.172, 3.141, 17.782], [6.59, 2.73, 23.587], [6.79, 4.043, 16.341], [10.079, 8.33, 18.061], [10.09, 4.164, 22.056], [8.236, 1.871, 17.925], [4.851, 5.566, 21.573], [10.097, 0.288, 23.532], [1.341, 0.322, 21.574], [4.846, 6.826, 23.155], [1.355, 9.487, 18.227], [0.714, 0.933, 14.589], [10.1, 7.979, 23.585], [8.347, 8.295, 21.772], [4.849, 8.293, 21.766], [6.539, 9.662, 19.834], [9.867, 3.71, 16.184], [4.845, 1.579, 23.158], [2.945, 1.666, 19.227], [4.839, 5.805, 19.464], [10.033, 9.656, 19.895], [8.433, 5.198, 16.118], [6.848, 6.276, 15.175], [1.342, 1.579, 23.157], [1.355, 3.993, 18.124], [1.341, 3.046, 21.765], [1.343, 6.83, 23.152], [4.783, 7.098, 17.736], [6.558, 1.687, 19.798], [10.001, 3.04, 18.162], [6.601, 0.288, 23.53], [4.844, 3.04, 21.763], [3.093, 5.537, 23.517], [10.097, 9.416, 22.058], [8.34, 5.572, 21.574], [3.092, 4.16, 22.053], [8.341, 3.045, 21.767], [1.336, 5.57, 21.572], [3.114, 6.95, 19.732], [3.179, 4.428, 19.866], [6.703, 6.938, 19.427], [8.319, 0.505, 19.465], [6.375, 9.006, 16.017], [3.094, 7.977, 23.583], [3.176, 9.696, 19.953], [4.821, 0.63, 19.488], [10.116, 4.432, 19.917], [6.595, 5.537, 23.531], [10.183, 6.932, 19.56], [6.594, 7.978, 23.588], [3.128, 8.412, 18.32], [6.6, 9.412, 22.061], [8.352, 0.321, 21.576], [1.183, 0.557, 19.501], [8.456, 5.85, 19.506], [6.593, 4.164, 22.057], [4.828, 4.44, 17.901], [10.092, 2.73, 23.585], [3.094, 0.287, 23.525], [8.346, 6.826, 23.159], [3.093, 2.728, 23.583], [2.916, 4.81, 16.085], [10.032, 1.722, 19.825], [1.346, 8.296, 21.761], [10.091, 5.538, 23.527], [3.097, 9.412, 22.058], [5.943, 7.968, 14.393], [2.928, 7.36, 11.486], [8.365, 9.483, 18.013], [8.398, 4.424, 18.122], [1.314, 3.085, 14.736], [1.148, -0.049, 16.142], [1.918, 6.957, 15.464], [10.622, 8.677, 16.091], [5.015, 5.242, 15.918], [4.274, 9.537, 11.683], [9.883, 5.665, 14.496], [2.159, 3.14, 12.606], [1.544, 6.94, 17.73], [4.281, 6.909, 14.855], [4.796, 9.727, 17.987], [4.631, 0.301, 15.83], [6.549, 8.279, 12.342], [2.793, 1.842, 16.225], [5.053, 1.897, 17.742], [6.552, 8.473, 18.043], [4.77, 9.592, 13.89], [2.867, 9.178, 16.156]]}, "notes_on_the_results": {"known_limit": "Where our DFT code holds a lanthanide's 4f shell in the core, it uses pslibrary's PAW files with an added f projector. That projector was set by agreement with VASP, so a repeat in VASP isn't wholly independent. "}, "run_times": ["melt and quench of 2 cells with the learned potential PET-MAD, 64 runs (166 atoms): 2,256 to 5,454 s each on 4 vCPUs (AMD EPYC, Intel Xeon).", "r²SCAN relaxation in our DFT code, 128 runs (166 atoms): 138 to 1,035 s each on 16 vCPUs (AMD EPYC, Intel Xeon).", "HSE06 single point in our DFT code, 4 runs (166 atoms): 427 to 1,024 s each on 16 vCPUs (AMD EPYC, Intel Xeon)."]}